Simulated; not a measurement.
{"formula": "Tl2Ag2PtO6", "space_group": "C2/m", "property": "refractive index and optical absorption", "method": {"name": "r²SCAN by independent particles, moved to HSE06's gap, without excitons, local fields, phonons or spin–orbit coupling", "program": "dft", "known_error": "In our tests on 54 crystals with direct gaps over 1.2 eV, it missed the refractive index measured below the gap by 3% on average, while Abbe numbers were about a quarter too high, and absorption near the edge was often only half the measured."}, "notes": ["The onsets share the error of HSE06's gap. We have no test on such crystals, and in our tests on nine compounds of Pd, Pt or Ir without moments, none an oxide, fluoride or chloride, HSE06 missed the measured gap by 0.3 eV on average, either way.", "The remaining notes are on the crystal's structure and ground state.", "r²SCAN puts Cu's and Ag's filled d levels too high, so such a compound's gap is typically 0.8 to 1.5 eV too narrow, and can close."], "caution": "Some of these results are doubtful; see the notes after them.", "structure": {"cell": {"a": 5.826, "b": 9.959, "c": 6.111, "beta": 91.61}, "sites": [["Tl", "4g", 0, 0.3374, 0], ["Ag", "4h", 0, 0.1496, 0.5], ["Pt", "2a", 0, 0, 0], ["O", "4i", 0.2997, 0, 0.1675], ["O", "8j", 0.1322, 0.1499, 0.8237]], "relaxed_in": "r²SCAN", "starting_structure": "a calculated one from the Alexandria database"}, "values": {"refractive_index_at_long_wavelengths": 2.42, "electronic_permittivity": 5.84, "refractive_index_at_589_nm": 2.66, "refractive_index_at_589_nm_by_polarisation": {"at 13° from c": 2.42, "at 11° from a": 2.76, "along b": 2.79}, "birefringence_at_long_wavelengths": 0.27, "birefringence_at_589_nm": 0.366, "abbe_number": null, "onset_of_direct_absorption_at_1_per_μm_eV": 2.06, "onset_above_band_gap_eV": 0.68, "onset_of_direct_absorption_at_10_per_μm_eV": 3.08, "direct_absorption_at_589_nm_per_μm": 1.2, "efficiency_of_an_ideal_solar_cell_0.5_μm_thick_by_direct_absorption_percent": 14.8}, "ground_state": {"method": "r²SCAN", "program": "dft", "energy_above_hull_meV_per_atom": 65, "magnetic_order": "none"}, "notes_on_the_results": {"notes": ["Every transition is moved up by 0.82 eV, which makes the least direct gap 1.47 eV, as in HSE06. The band gap in HSE06 is 1.38 eV, and without phonons nothing is absorbed between the two.", "The transition across r²SCAN's least direct gap, at Γ, is forbidden or nearly so: its Kane energy 2|p|²/m is under 0.01 eV. The first transition at that point whose mean Kane energy is 1 eV or more lies 2.07 eV higher.", "Direct absorption that is under 1 per μm, but can still matter in a thick piece, begins at the least direct gap of 1.47 eV.", "Some polarisation reaches 1 per μm at 1.93 eV, and at 2.31 eV all of them do, a spread of 0.38 eV. The first polarisation lies along b and the last nearly perpendicular to the ab plane, 90° apart.", "Up to 8 eV, the mean ε₂, smoothed by 0.1 eV, has peaks of 6.9 at 4.5 eV and 6.2 at 6.1 eV.", "Light of 589 nm lies above the direct gap, so the index there is the real part of a complex one, which we haven't tested and which can change fast with the wavelength. The mean index rises by 0.1584 from 656 to 486 nm, for an Abbe number of 10.5, which doesn't count, since the crystal absorbs at or near those wavelengths.", "Sunlight (AM1.5G) offers 33.7 mA/cm² above the band gap of 1.38 eV, of which a film 500 nm thick on a mirror, with no reflection at its front, absorbs 15.1 by direct transitions. With only the radiative loss of a perfect absorber with that gap, a film's efficiency would be 14.8%. That is as uncertain as the absorption near the edge.", "The shift exceeds the gap that it corrects, so the strength of the absorption near the edge is uncertain. If p, d or f levels of Tl and Pt form a band edge, spin–orbit coupling mixes them, which can brighten a weak or forbidden transition, though not one that parity forbids, and can shrink the spread between polarisations."]}, "run_times": {"this_property": ["HSE06 single point with band energies (11 atoms, 90 k-points, bands at 5 k-points): 37 s on 16 vCPUs (Intel Xeon).", "r²SCAN single point with independent-particle optics (11 atoms, 180 k-points, 45-point k-mesh for the optics, 101 bands, k·p interpolation between the k-points): 63 s on 4 vCPUs (Intel Xeon).", "r²SCAN single point with independent-particle optics (11 atoms, 180 k-points, 1 k-point for the optics, 21 empty bands): 29 s on 4 vCPUs (Intel Xeon).", "Together these used 16 vCPU-minutes."]}}